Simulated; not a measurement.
{"formula": "Bi2Te2Se", "space_group": "R-3m", "property": "point defect", "of": {"defect": "Pb on Bi's site"}, "method": {"name": "DD-RSH-CAM supercell at one k-point, with the atoms held where r²SCAN+rVV10 left them after a search in PBEsol, and corrected for its size", "program": "VASP 6.6.1, with our DFT code for the band gap and the permittivities, and pydefect 0.10.1 for the correction", "known_error": "Four deep acceptors' levels were 0.4 to 1.2 eV deeper than measured."}, "notes": ["Charges from +1 to −1 were calculated, in a supercell of 50 atoms whose images lie 11.4 Å apart. There, at one mean-value k-point, away from Γ, VASP relaxed six defect structures with PBEsol, and then, with r²SCAN+rVV10, the best at each charge that the defect held. A relaxation stops, often at its first step in the second functional, once it is predicted to gain under 4 meV more in the first or 8 meV in the second, and that gain is counted. One that runs out of steps may have up to 50 meV left. The size correction (after Kumagai and Oba) uses a static permittivity of 18 to 83 by axis.", "Spin–orbit coupling is left out, and could move a level in the 6p shell of Pb by half an eV or more, though hardly one in its 6s shell.", "Only the nearest neighbours are listed, so longer bonds may be left out.", "A shallow level's depth isn't the hybrid's own, since the model takes its mass and permittivity from the study in r²SCAN.", "The remaining notes are on the crystal's structure and ground state.", "The ground state's two gaps alone don't show whether spin–orbit coupling has inverted the bands.", "Without spin–orbit coupling, the gap in r²SCAN+rVV10 of a compound of Pb, Bi or Po can be far wider than the real one, as it is in PbTe and Bi₂Te₃.", "With spin–orbit coupling a gap in r²SCAN+rVV10 is usually too narrow, unless the bands are inverted, so it needn't be nearer the real one than the gap without."], "structure": {"cell": {"a": 4.303, "c": 30.935}, "sites": [["Bi", "6c", 0, 0, 0.3931], ["Te", "6c", 0, 0, 0.2168], ["Se", "3a", 0, 0, 0]], "relaxed_in": "r²SCAN+rVV10", "starting_structure": "a calculated one from the Materials Project"}, "values": {"host_band_gap_eV": 0.58, "stable_charges": [0, -1], "transition_levels": [{"charges": "0/-1", "above_valence_band_eV": 0.0, "below_conduction_band_eV": 0.58, "kind": "shallow acceptor"}]}, "ground_state": {"method": "r²SCAN+rVV10", "program": "our DFT code", "energy_above_hull_meV_per_atom": 0, "magnetic_order": "none"}, "notes_on_the_results": {"notes": ["VASP then ran DD-RSH-CAM on three of the defect's structures and on the perfect cell, with the atoms held. Those are the states that were stable in r²SCAN or might become so, and the hybrid hasn't tested any other charge. The valence-band top is the perfect cell's highest level, moved by r²SCAN's step from its k-point to the true top, and the gap of 0.6 eV is DD-RSH-CAM's by our DFT code. These values leave out spin–orbit coupling, which narrows the ground state's gap by 0.31 eV. DD-RSH-CAM's share of exact exchange falls from 100% at short range to 5% at long range, which is the inverse of the crystal's electronic permittivity, and is half way between at 0.4 Å.", "As the Fermi level rises through the gap, the defect's charge goes from 0 to −1. (0/−1) is shallow: no deeper state of its hole was found, and a hydrogen-like model with a calculated band mass of 0.25 free-electron masses binds it by under 0.01 eV. No positive state was found to be stable in the gap (though the crossing (+1/−1) lies only 0.04 eV inside the valence band).", "Counting from the valence-band top, the study from r²SCAN+rVV10's energies, in HSE06's gap of 0.7 eV, has (0/−1) shallow, under 0.01 eV from the valence-band top by a hydrogen-like model.", "At a charge of −1, it has 3 Te at 3.12 Å and 3 Se at 3.15 Å, where Bi had 3 Te at 3.04 Å and 3 Se at 3.10 Å."]}, "run_times": {"this_property": ["Our DFT code, r²SCAN DFPT permittivity and Born charges with their ground state (5 atoms, 338 k-points, further k-points of its own for the field's response): 45 s on 16 vCPUs (AMD EPYC).", "Our DFT code, RPA@r²SCAN dielectric matrix at one q-point with its ground state (5 atoms, 4 k-points, 690 empty bands, 150 eV screening cutoff): 8 s on 16 vCPUs (AMD EPYC).", "Our DFT code, DD-RSH-CAM single point (5 atoms, 100 k-points): 11 min on 16 vCPUs (AMD EPYC).", "Our DFT code, DD-RSH-CAM's screened stand-in single point with band energies (5 atoms, 100 k-points, bands at 3 k-points): 10 min on 16 vCPUs (AMD EPYC).", "Our DFT code, r²SCAN single point, 2 runs (5 atoms): 3 s (64 k-points) and 4 s (338 k-points) on 4 vCPUs (AMD EPYC).", "Our DFT code, r²SCAN single point with band energies, 3 runs (5 atoms): from 6 s (147 k-points, bands at 3 k-points) to 7 s (147 k-points, bands at 88 k-points) on 4 vCPUs (AMD EPYC), summing to 19 s.", "Our DFT code, HSE06 single point with band energies (5 atoms, 100 k-points, bands at 4 k-points): 6.5 min on 16 vCPUs (AMD EPYC).", "Our DFT code, r²SCAN DFPT Γ-point phonons, permittivity and Born charges with their ground state (5 atoms, 338 k-points, further k-points of its own for the field's response): 79 s on 16 vCPUs (AMD EPYC).", "pydefect, finite-size charge corrections, 8 runs: 2 to 3 s each on 4 vCPUs, summing to 19 s.", "Its runs, timed or not, include those on the perfect crystal, and the semilocal search for the defect's structures."]}}